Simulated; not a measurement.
{"formula": "Mg4Pd2Ag3", "space_group": "P-3m1", "property": "Bader charges", "method": {"name": "r²SCAN, with Bader's analysis of the density", "program": "our DFT code", "known_error": "In our tests on over 100 crystals, our DFT code's and VASP's mean charges of an element differed by 0.01 e in the median, and by about 0.3 e at most, in perchlorates, where our DFT code's match a calculation with all the electrons."}, "notes": ["Sites are numbered by element in the order of the structure's list, and are given only where an element's atoms differ by 0.05 e or more.", "A Bader charge is not an oxidation state: in a salt it's usually smaller, and in an alloy it also counts how the atoms share the space.", "Our own script averages the atoms' charges, and gives any maximum of the density on a bond between two like atoms of a non-metal or metalloid to those atoms.", "Electrons between the atoms, as in an electride, count as an atom's unless the density has a maximum there."], "structure": {"cell": {"a": 4.529, "c": 8.568}, "sites": [["Mg", "2c", 0, 0, 0.3229], ["Mg", "2d", "1/3", "2/3", 0.1103], ["Pd", "2d", "1/3", "2/3", 0.7829], ["Ag", "1a", 0, 0, 0], ["Ag", "2d", "1/3", "2/3", 0.4435]], "relaxed_in": "r²SCAN", "starting_structure": "a calculated one from the Alexandria database"}, "values": {"mean_charges_e": {"Mg": 1.56, "Pd": -1.64, "Ag": -0.99}, "charges_of_unlike_sites_e": {"Ag1": -1.33, "Ag2": -0.82}, "mean_basin_volumes_Å3": {"Mg": 6.0, "Pd": 27.5, "Ag": 24.5}}, "ground_state": {"method": "r²SCAN", "program": "our DFT code", "energy_above_hull_meV_per_atom": 38, "magnetic_order": "none"}, "run_times": {"this_property": ["Our DFT code, r²SCAN single point with Bader charges (9 atoms, 726 k-points): 18 s on 4 vCPUs (AMD EPYC)."]}}